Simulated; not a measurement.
{"formula": "ScFeGe", "space_group": "P-62m", "property": "magnetic ground state among collinear orders", "method": {"name": "r²SCAN", "program": "dft", "known_error": "On metals of V to Ni other than oxides and halides in our tests, it told rightly whether a magnet has a net moment or is an antiferromagnet in 82 of 96, made strong magnets' net moments 14% too large on average, and gave moments to 13 of 22 that have no magnetic order."}, "notes": ["The moments are spins alone, and a site's is that within a sphere whose radius is about 0.4 of its atom's shortest bond.", "r²SCAN puts the magnetic metals Cr, Fe and Co too low in energy beside many of their compounds, so one that has been made can seem unstable, most of all where that element is among its competing phases.", "r²SCAN can give a metal moments that are too large, or that the real one lacks, and can choose the wrong order."], "caution": "Some of these results are doubtful; see the notes after them.", "structure": {"cell": {"a": 6.511, "c": 4.009}, "sites": [["Sc", "3f", 0.4221, 0, 0], ["Fe", "3g", 0.7786, 0, 0.5], ["Ge", "1a", 0, 0, 0], ["Ge", "2d", "1/3", "2/3", 0.5]], "relaxed_in": "r²SCAN", "starting_structure": "a calculated one from the Materials Project"}, "values": {"magnetic_order": "antiferromagnetic", "kind_of_order_is_decided_in_this_method": true, "net_moment_μB_per_formula_unit": 0.0, "site_moments_μB": {"Fe": [2.79, -2.79, 2.75, -2.75]}, "list_of_orders": [{"order": "spins opposed in none of the Fe–Fe pairs at 2.62 Å, none at 3.95 Å and 2/3 at 4.51 Å", "energy_meV_per_magnetic_atom": -3.1}, {"order": "parallel spins", "energy_meV_per_magnetic_atom": 0}, {"order": "the ground state's order (spins opposed in none of the Fe–Fe pairs at 2.62 Å, all at 3.95 Å and 2/3 at 4.51 Å)", "energy_meV_per_magnetic_atom": 15.2}, {"order": "spins opposed in none of the Fe–Fe pairs at 2.62 Å, half at 3.95 Å and none at 4.51 Å", "energy_meV_per_magnetic_atom": 35}]}, "measured": ["The measured magnetic order is antiferromagnetic, helical, with k = (0, 0, 0.193), at 4 K, by neutron diffraction, on a single crystal (Karna et al., arXiv:2009.14387, 2020).", "The measured ordered moment of its Fe atoms is 0.53 μB, at 4 K, by neutron diffraction, on a single crystal (Karna et al., arXiv:2009.14387, 2020).", "A real order can be non-collinear, or repeat over a longer distance than any of the few arrangements that are calculated.", "An ordered moment that is measured by neutrons includes the orbital part, and in an antiferromagnet is lowered by zero-point fluctuations of the spins, while a calculated one is the spin within a sphere."], "ground_state": {"method": "r²SCAN", "program": "dft", "energy_above_hull_meV_per_atom": 23}, "notes_on_the_results": {"notes": ["By their coarse meshes of k-points, the list's energies can be several meV off.", "Learned potentials relaxed some other structures of this formula and put them higher, and DFT didn't calculate them, so one may still be lower.", "Spins are parallel out to 2.50 Å, and opposed in all of the Fe–Fe pairs at 4.01 Å and in 2/3 at 4.52 Å.", "This is the lowest state found from 11 collinear starts. The list's distances and energies, per Fe, are from rougher runs with fewer k-points, on the structure relaxed from parallel spins. With the two compared states relaxed and with the full k-points, this state lies 9.1 meV per Fe below parallel spins. The order that is lowest in the list ends 5.8 meV per Fe above this one. The list leaves out further states, from +45 up.", "In its magnetic order, a distortion shifts atoms by up to 0.01 Å, which is averaged out in the structure that is given."]}}